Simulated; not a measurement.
{"formula": "K2SrBe2F8", "space_group": "R-3m", "property": "Seebeck coefficient against doping and temperature", "of": {"carriers": "electrons"}, "method": {"name": "Boltzmann equation at a constant relaxation time, on HSE06's bands with spin–orbit coupling, as our own script fitted them to its levels and r²SCAN's", "program": "The DFT code and BoltzTraP2 26.3.1", "known_error": "In our only tests with gaps over 1 eV in r²SCAN, on three oxides and TiCoSb, whose gaps reach 2.2 eV, it fell short of all 14 measured coefficients, typically by a third."}, "notes": ["BoltzTraP2 interpolated the bands from 62 k-points that symmetry leaves distinct, and misses further points near the edges by about 1 meV.", "Each mass is that of one parabolic band with as many electrons and the same conductivity or Seebeck coefficient.", "The values without an axis are for grains of all orientations side by side.", "While one sign of carrier conducts, the coefficient depends on how the relaxation time changes with energy, and not on its length. The second set of values has scattering in proportion to the density of states, which in doped crystals missed measurements by more, nearly always falling short, and sometimes had the wrong sign.", "The highest power factor is sought among the dopings of 10¹⁷ to 10²¹ per cm³ that give the coefficient the carriers' own sign, and leave the Fermi level within 0.5 eV of the gap.", "Doping only moves the Fermi level in the static crystal's bands, which is crude at 10²¹ per cm³. Phonon drag and polarons are left out, and whether the crystal can be so doped or so heated isn't calculated.", "The remaining notes are on the crystal's structure and ground state.", "The gap of a halide in r²SCAN is typically 25 to 35% too narrow, by our tests."], "caution": "Some of these results are doubtful; see the notes after them.", "structure": {"cell": {"a": 5.368, "c": 20.433}, "sites": [["K", "6c", 0, 0, 0.2016], ["Sr", "3a", 0, 0, 0], ["Be", "6c", 0, 0, 0.4024], ["F", "6c", 0, 0, 0.327], ["F", "18h", 0.1576, 0.8424, 0.573]], "relaxed_in": "r²SCAN", "starting_structure": "a calculated one from the Materials Project"}, "values": {"net_doping_per_cm3": [1e+18, 1e+19, 1e+20, 1e+21], "seebeck_coefficient_microvolt_per_K": {"300 K": [-419, -227, -76, null], "600 K": [-509, -313, -135, null], "900 K": [-562, -365, -178, null]}, "seebeck_coefficient_with_scattering_by_density_of_states_microvolt_per_K": {"300 K": [-370, -183, -51, null], "600 K": [-461, -267, -99, null], "900 K": [-513, -317, -136, null]}, "seebeck_coefficient_by_axis_microvolt_per_K": {"a": {"300 K": [-419, -227, -76, null], "600 K": [-510, -314, -136, null], "900 K": [-563, -366, -180, null]}, "c": {"300 K": [-418, -226, -75, null], "600 K": [-507, -311, -133, null], "900 K": [-558, -361, -174, null]}}, "conductivity_over_relaxation_time_1e18_per_ohm_m_s": {"300 K": [0.05, 0.5, 4.9, null], "600 K": [0.049, 0.49, 4.8, null], "900 K": [0.048, 0.48, 4.7, null]}, "conductivity_over_relaxation_time_by_axis_1e18_per_ohm_m_s": {"a": {"300 K": [0.054, 0.54, 5.3, null], "600 K": [0.053, 0.53, 5.2, null], "900 K": [0.052, 0.52, 5.1, null]}, "c": {"300 K": [0.043, 0.43, 4.1, null], "600 K": [0.042, 0.41, 4.0, null], "900 K": [0.04, 0.4, 3.9, null]}}, "fermi_level_above_the_conduction_band_bottom_eV": {"300 K": [-0.06, 0.01, 0.13, null], "600 K": [-0.18, -0.05, 0.12, null], "900 K": [-0.31, -0.13, 0.09, null]}, "conductivity_mass_in_electron_masses": {"300 K": [0.56, 0.56, 0.58, null], "600 K": [0.57, 0.58, 0.59, null], "900 K": [0.59, 0.59, 0.6, null]}, "seebeck_mass_in_electron_masses": {"300 K": [0.56, 0.56, 0.57, null], "600 K": [0.56, 0.56, 0.57, null], "900 K": [0.57, 0.57, 0.57, null]}, "highest_power_factor_over_relaxation_time_1e10_W_per_m_K2_s": {"300 K": 3.1, "600 K": 8.8, "900 K": 16}, "doping_at_that_power_factor_per_cm3": {"300 K": 4e+19, "600 K": 1e+20, "900 K": 2e+20}, "seebeck_coefficient_at_that_power_factor_microvolt_per_K": {"300 K": -129, "600 K": -133, "900 K": -135}, "gap_of_these_bands_eV": 9.67}, "ground_state": {"method": "r²SCAN", "program": "dft", "energy_above_hull_meV_per_atom": 0, "magnetic_order": "none"}, "notes_on_the_results": {"notes": ["The bands are r²SCAN's, corrected by a fit to HSE06's own levels at 46 k-points. Near the edges the fit misses a point that is left out of it by about 2 meV, on average.", "The bands have a gap of 9.67 eV, against a gap of 8.36 eV in r²SCAN with spin–orbit coupling.", "Within 0.3 eV of their bottom, the conduction bands have minima at Γ (one valley).", "A null Seebeck coefficient at one doping is where the Fermi level would lie over 0.5 eV beyond the gap, which wasn't calculated."]}, "run_times": {"this_property": ["r²SCAN+SOC single point with band energies, 4 runs (13 atoms, 108 k-points): from 8 s (bands at 8 k-points) to 13 s (bands at 58 k-points) on 16 vCPUs (AMD EPYC), summing to 42 s.", "Gaussian-process model of a hybrid's correction to the bands, 3 runs: 1 to 2 s each on 4 vCPUs (AMD EPYC), summing to 5 s.", "HSE06+SOC single point with band energies, 2 runs (13 atoms, 25 k-points, light settings): 78 s (bands at 18 k-points) and 1.7 min (bands at 23 k-points) on 16 vCPUs (AMD EPYC).", "BoltzTraP2, band interpolation and Boltzmann transport (13 atoms, 14 bands, 62 irreducible k-points): 10 s on 4 vCPUs (AMD EPYC).", "BoltzTraP2, band interpolation and search for valleys (13 atoms, 14 bands, 62 irreducible k-points): 3 s on 4 vCPUs (AMD EPYC).", "Together these used 61 vCPU-minutes."]}}